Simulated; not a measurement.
{"material": "amorphous As₄₂S₅₈", "family": "infrared chalcogenide glasses", "design": {"base": "As", "second": "S", "second_percent": 58, "third": null, "third_percent": 0, "fourth": null, "fourth_percent": 0}, "nominal_atomic_percent": {"As": 42.0, "S": 58.0}, "method": "One cell of this glass, which learned potentials quenched from the melt and DFT then relaxed. One cell's values scatter about the glass's. The melts were cooled under a load, which was chosen to bring six trial glasses near their measured densities. So fast a quench leaves more disorder than a real glass has, and the composition may really crystallise or unmix. VASP then calculated the cells in r²SCAN+rVV10 at one k-point, without spin. A cell counts as relaxed if no force is over 0.15 eV/Å. A learned potential proposes how the ions follow a strain or a field, and directions in which it slides are pinned. That can leave one cell's modulus a fifth too high. The moduli are Voigt's averages, an upper bound. Neighbours are counted within 0.4 Å of the sum of their covalent radii but not across four-membered rings, and their means are over the atoms. The mean bond length averages each kind of bond's median. The formation energy is from the elements' crystals and molecules, whose runs had their own cutoff and k-meshes, with no correction. The electrons' responses are plain r²SCAN's. The spectrum is of independent electrons on a finer mesh, with the empty bands raised by HSE06's shift. Tauc's line is fitted where α is 100,000 to 400,000 per cm. The index is at 1550 nm, from that spectrum alone. The index leaves out the defects' absorption, below the Tauc gap or under 0.25 eV in r²SCAN. A nearly gapless cell's index can be a fifth from the others'.", "check_against_measurements": {"summary": "Against measurements on chalcogenide films and glasses, this method's mean error, and its root-mean-square error in a change, were: density 3% low and 4% (32 cases, and 1 with no value); Young's modulus 14% low and 20% (32 cases); index 7% high and 11% (18 cases); dielectric constant κ 4% high and 24% (8 cases, and 2 with no value); Tauc gap 22% low and 29% (27 cases). Over amorphous materials of all sorts, they were 1% high and 2% for 50 bond lengths, and 1% high and 13% for 53 coordination numbers. Between like materials the Tauc gap did no better than predicting no change. There were too few cases to judge dielectric constant κ. No formation energy or thermal conductivity was compared.", "properties": {"density": {"bar": "met", "least_change_taken_as_resolved": "10%"}, "Young's modulus": {"bar": "missed, with an error in a change of 20%, against a bar of 13% and 44% for predicting no change", "least_change_taken_as_resolved": "22%"}, "refractive index": {"bar": "missed, with an error in a change of 11%, against a bar of 3.5% and 22% for predicting no change", "least_change_taken_as_resolved": "13%"}, "mean bond length": {"bar": "missed, with an error in a change of 2.7% among films, against a bar of 2% and 22% for predicting no change", "least_change_taken_as_resolved": "4%"}, "mean coordination number": {"bar": "missed, with an error in a change of 13% (15% among films), against a bar of 10% and 69% for predicting no change", "least_change_taken_as_resolved": "17%"}}, "failed": {"Tauc gap, between like materials": "an error in a change of 29%, against a bar of 9% and 24% for predicting no change"}}, "atoms_in_the_cell": {"As": 42, "S": 58}, "density_g_per_cm3": 3.082, "youngs_modulus_gpa": 15.524, "mean_coordination": 2.38, "mean_bond_length_angstrom": 2.292, "formation_energy_ev_per_atom": -0.059, "static_dielectric_constant": 8.882, "refractive_index": 2.445, "tauc_gap_ev": 1.978, "bulk_modulus_gpa": 12.431, "shear_modulus_gpa": 6.008, "electronic_dielectric_constant": 5.944, "hse06_gap_between_levels_at_gamma_ev": 1.35, "failures": [], "structure_from_the_learned_potential": {"cubic_cell_side_angstrom": 13.945, "positions_angstrom": {"As": [[7.979, 7.964, 3.721], [12.719, 9.155, 0.399], [5.111, 7.113, 5.005], [4.988, 7.667, 1.418], [6.665, 13.272, 1.408], [10.2, 12.656, 4.604], [11.457, 11.242, 0.952], [2.823, 5.335, 7.044], [7.746, 5.42, 3.234], [1.387, 0.11, 1.92], [9.485, 4.058, 9.378], [4.726, 10.443, 12.68], [2.237, 4.476, 10.481], [12.401, 13.001, 12.038], [10.222, 9.114, 3.579], [7.106, 11.128, 10.167], [6.25, 1.488, 10.653], [7.72, 7.217, 13.036], [4.647, 1.655, 1.855], [2.89, 0.151, 4.948], [0.543, 4.338, 4.569], [2.96, 13.242, 8.024], [13.064, 0.229, 8.927], [11.797, 1.792, 4.754], [1.329, 10.491, 6.718], [13.605, 7.482, 3.417], [3.07, 9.218, 4.106], [0.175, 3.283, 7.904], [0.003, 3.096, 0.994], [13.869, 6.181, 1.241], [8.914, 1.509, 2.909], [8.316, 5.224, 6.397], [9.731, 6.398, 0.276], [6.815, 12.888, 7.569], [7.354, 4.178, 11.936], [8.087, 10.907, 6.542], [4.419, 7.009, 11.797], [12.851, 8.572, 7.56], [10.007, 7.6, 10.466], [12.653, 2.443, 11.588], [1.851, 10.894, 0.062], [12.43, 9.661, 9.775]], "S": [[13.85, 9.472, 2.356], [2.973, 6.952, 4.07], [11.268, 13.445, 10.103], [2.011, 12.558, 3.532], [12.326, 13.597, 5.109], [0.294, 9.8, 12.809], [8.501, 4.712, 1.263], [5.23, 3.312, 11.63], [10.152, 5.412, 7.673], [13.004, 10.628, 6.599], [8.083, 13.056, 9.459], [8.102, 7.529, 5.928], [6.25, 12.011, 12.063], [4.458, 9.656, 2.327], [4.841, 9.058, 10.857], [3.351, 7.651, 13.705], [2.877, 11.665, 12.152], [0.363, 1.139, 10.617], [0.092, 2.149, 4.239], [1.366, 0.189, 6.644], [3.256, 0.333, 0.651], [6.278, 1.31, 0.337], [4.075, 12.557, 6.124], [12.363, 4.578, 1.717], [0.166, 3.703, 12.765], [1.848, 11.406, 8.731], [1.181, 8.389, 7.534], [12.124, 2.165, 8.154], [11.377, 7.15, 3.276], [11.946, 0.996, 13.195], [9.709, 9.866, 1.49], [1.608, 4.656, 1.518], [6.537, 2.35, 8.471], [8.855, 8.843, 11.994], [11.145, 1.67, 2.552], [0.131, 4.8, 9.617], [9.021, 0.626, 5.012], [13.314, 4.818, 6.451], [5.398, 11.495, 8.675], [8.253, 2.11, 11.493], [7.74, 11.164, 4.423], [10.233, 5.342, 12.372], [8.865, 13.539, 1.684], [4.555, 9.14, 5.829], [5.709, 0.22, 3.3], [3.378, 3.814, 8.632], [2.544, 6.751, 10.532], [5.027, 5.786, 6.817], [8.506, 2.342, 8.066], [0.429, 12.641, 0.48], [6.79, 8.728, 0.529], [10.089, 11.967, 6.729], [10.673, 11.725, 12.811], [12.195, 7.814, 11.073], [10.252, 9.603, 9.207], [2.632, 3.819, 5.345], [9.385, 4.569, 4.536], [7.59, 5.155, 9.88]]}}, "structure_relaxed_by_dft": {"cubic_cell_side_angstrom": 13.92, "positions_angstrom": {"As": [[8.114, 8.11, 3.822], [12.707, 9.14, 0.352], [5.127, 7.218, 5.126], [4.982, 7.576, 1.463], [6.684, 13.218, 1.442], [10.239, 12.722, 4.574], [11.492, 11.252, 0.897], [2.83, 5.316, 7.042], [7.722, 5.604, 3.392], [1.618, 0.035, 1.812], [9.398, 3.838, 9.391], [4.744, 10.251, 12.755], [2.095, 4.499, 10.456], [12.405, 13.025, 11.977], [10.411, 9.144, 3.554], [7.01, 11.152, 10.24], [6.127, 1.418, 11.136], [7.648, 7.274, 12.931], [4.661, 1.607, 1.764], [2.883, 0.16, 4.849], [0.628, 4.332, 4.47], [2.744, 13.331, 7.982], [13.221, 0.238, 8.867], [11.877, 1.832, 4.626], [1.2, 10.545, 6.614], [13.675, 7.468, 3.345], [3.004, 9.135, 4.099], [0.157, 3.288, 7.792], [13.826, 3.109, 0.862], [13.894, 6.168, 1.178], [8.951, 1.505, 2.795], [8.416, 5.287, 6.442], [9.567, 6.253, 0.218], [6.852, 13.425, 8.102], [7.589, 4.192, 12.051], [7.873, 11.188, 6.523], [4.255, 6.875, 11.822], [12.772, 8.464, 7.404], [9.902, 7.709, 10.324], [12.53, 2.474, 11.433], [1.859, 10.863, 13.9], [12.501, 9.492, 9.659]], "S": [[13.861, 9.473, 2.307], [3.086, 6.863, 4.062], [11.418, 13.287, 9.933], [2.107, 12.448, 3.453], [12.34, 13.557, 4.991], [0.302, 9.749, 12.716], [8.139, 4.867, 1.343], [5.01, 3.137, 11.659], [10.228, 5.193, 7.75], [12.828, 10.627, 6.661], [8.279, 13.004, 9.793], [8.222, 7.649, 6.006], [6.463, 11.702, 12.33], [4.531, 9.571, 2.404], [4.997, 8.886, 10.946], [3.314, 7.658, 13.738], [2.976, 11.51, 12.036], [0.394, 1.219, 10.598], [0.156, 2.132, 4.033], [1.253, 0.172, 6.447], [3.498, 0.069, 0.565], [6.415, 1.299, 0.365], [4.141, 12.786, 6.235], [12.338, 4.602, 1.759], [13.735, 3.934, 12.645], [1.814, 11.367, 8.636], [1.128, 8.363, 7.196], [12.144, 2.096, 8.019], [11.413, 7.146, 3.22], [11.798, 1.052, 13.052], [9.744, 9.881, 1.492], [1.599, 4.554, 1.426], [6.514, 1.942, 8.532], [8.889, 8.911, 11.999], [11.186, 1.68, 2.436], [0.032, 4.83, 9.482], [9.06, 0.72, 4.933], [13.267, 4.765, 6.275], [5.278, 12.162, 9.076], [8.279, 2.08, 11.62], [7.381, 11.292, 4.511], [9.887, 4.827, 12.423], [8.893, 13.423, 1.707], [4.331, 9.186, 5.961], [5.761, 0.306, 3.306], [3.376, 3.858, 8.693], [2.382, 6.785, 10.547], [5.039, 5.774, 6.839], [8.468, 2.201, 7.96], [0.496, 12.663, 0.373], [6.833, 8.638, 0.624], [9.926, 12.033, 6.721], [10.7, 11.687, 12.712], [12.079, 7.656, 10.984], [10.281, 9.619, 9.118], [2.669, 3.767, 5.367], [9.417, 4.656, 4.55], [7.486, 4.906, 9.863]]}}, "run_times": ["melt and quench on a learned NEP in LAMMPS, and an anneal on PET-MAD-S 1.6, 6 runs (100 atoms): 1,197 to 1,310 s each on 4 vCPUs (AMD EPYC).", "r²SCAN+rVV10 relaxation in VASP, 6 runs (100 atoms): 362 to 1,399 s each on 16 vCPUs (AMD EPYC).", "r²SCAN response to a field in VASP, 3 runs (100 atoms): 997 to 2,567 s each on 16 vCPUs (AMD EPYC, Intel Xeon).", "r²SCAN+rVV10 force constants in VASP, 3 runs (100 atoms): 519 to 816 s each on 16 vCPUs (AMD EPYC, Intel Xeon).", "r²SCAN+rVV10 elastic constants in VASP, 5 runs (100 atoms): 612 to 1,649 s each on 16 vCPUs (AMD EPYC, Intel Xeon).", "HSE06 levels in VASP, 4 runs (100 atoms): 200 to 264 s each on 16 vCPUs (AMD EPYC).", "r²SCAN optical spectrum in VASP, 4 runs (100 atoms): 609 to 821 s each on 16 vCPUs (AMD EPYC).", "r²SCAN response to a field in VASP, with no result: 67 s on 16 vCPUs (Intel Xeon).", "r²SCAN+rVV10 elastic constants in VASP, with no result: 1,173 s on 16 vCPUs (AMD EPYC)."]}